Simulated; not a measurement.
{"conductor": "Al (fcc)", "boundary": "Σ39 (111) twist boundary", "disorientation_deg": 32.2, "series": ["The resistance of grain boundaries in Al (fcc): twist on (111)", "The resistance of the Σ39 (111) twist boundary in cubic conductors"], "method": "Landauer transmission at zero bias between two semi-infinite perfect crystals, from plane-wave PAW DFT in our DFT code, in r²SCAN, PBEsol and LAK (the meta-GGA of Lebeda, Aschebrock and Kümmel), all on one structure. The junction's potential comes from a slab of 299 atoms, with about 15 Å or more of each crystal, k-points that span 38 Å or more, a Gaussian smearing of 0.1 eV and no search for lower electronic states. Each crystal's potential comes from a bulk run of its own. The plane waves fade out smoothly around 300 eV in r²SCAN, 300 eV in PBEsol and 570 eV in LAK. The conductance per area, G, is averaged over the electrons' energies at 300 K, with the atoms at rest, and is summed over 427 inequivalent k-points in r²SCAN, which the program refined. With G₁ and G₂ the perfect crystals' ballistic conductances, the specific resistance is 1/G − (1/G₁ + 1/G₂)/2, a formula that takes the arriving electrons' directions to be randomised. 1 fΩ m² is 10⁻¹⁵ Ω m². In r²SCAN, PBEsol and LAK we left out the program's second self-consistent run, at 300 K and on refined k-points.", "structure_found_by": "The clean boundary is flat, ordered and at 0 K. 2,028 trials on interatomic potentials, ranked by the learned potential PET-MAD, proposed its forms. r²SCAN relaxed the best in a periodic bicrystal, whose boundaries are about 15 Å apart, and this is the lowest that ended soundly, or the simplest that ties with it. It was then set between two perfect crystals at r²SCAN's lattice, which were held at the offset of that bicrystal's grains, and r²SCAN relaxed the 21 Å between them again, in a slab with about 7 Å or more of each.", "tests": "On 15 ordered grain boundaries in 11 conductors, 25 Å of each crystal in the slab changed the resistance by at most 0.5%. Relaxing a region about 10 Å thicker around each of those boundaries changed its resistance by at most 2%. As a second code, SIESTA with TBtrans repeated 200 of our smaller ordered boundaries in PBEsol, on the same structures and by the same formula. Of those, 95 had a guest, and 183 were drawn at random. It gave no result on 2 more. Our DFT code's whole resistance differed from SIESTA's by a median 1.3%, and by at most 20%.", "lab_check": "This method missed its lab check. As a share of what measured polycrystals show for each boundary crossed, which is itself uncertain by up to twofold, the median resistance of clean coincidence boundaries was about 90% in Al, 20% in Cu and 20% in Ni. Against less certain measurements it was about 50% in Au and 80% in Mo. Aluminium's coherent twin resisted 9 times as much as in its one measurement, in each of two programs. Earlier studies by this method missed too, as real boundaries in bulk metals resisted more than the calculated ones.", "results": {"r²SCAN": {"specific_resistance_fOhm_m2": 0.293, "conductance_per_fOhm_m2": 0.992, "perfect_crystal's_ballistic_conductance_per_fOhm_m2": 1.4, "percent_of_channels_reflected": 29.1, "percent_that_must_reflect_for_want_of_a_channel_at_the_same_wavevector_of_this_cell": 2.0, "program's_estimate_of_the_k_sum's_error_in_the_conductance_percent": 0.7}, "PBEsol": {"specific_resistance_fOhm_m2": 0.246, "conductance_per_fOhm_m2": 1.081, "perfect_crystal's_ballistic_conductance_per_fOhm_m2": 1.47, "percent_of_channels_reflected": 26.6, "percent_that_must_reflect_for_want_of_a_channel_at_the_same_wavevector_of_this_cell": 2.0, "program's_estimate_of_the_k_sum's_error_in_the_conductance_percent": 0.8}, "LAK": {"specific_resistance_fOhm_m2": 0.309, "conductance_per_fOhm_m2": 0.9624, "perfect_crystal's_ballistic_conductance_per_fOhm_m2": 1.37, "percent_of_channels_reflected": 29.7, "percent_that_must_reflect_for_want_of_a_channel_at_the_same_wavevector_of_this_cell": 2.0, "program's_estimate_of_the_k_sum's_error_in_the_conductance_percent": 0.6}}, "range_across_methods_as_percent_of_their_mean": 22.3, "resistivity_that_one_such_boundary_across_a_line_every_10_nm_would_add_uOhm_cm": {"r²SCAN": 2.93, "PBEsol": 2.46, "LAK": 3.09}, "copper_calculated_likewise": {"boundary": "Σ39 (111) twist boundary", "specific_resistance_fOhm_m2": {"r²SCAN": 0.115, "PBEsol": 0.117, "LAK": 0.116}, "this_boundary's_over_that": {"r²SCAN": 2.5, "PBEsol": 2.1, "LAK": 2.7}}, "the_boundary": {"about": "In r²SCAN, for the clean boundary in the periodic bicrystal. A bond joins atoms within 3.41 Å. An atom is disturbed if its neighbours lie, as a root mean square, over a tenth of the shortest bond from their places in either grain.", "lattice_constants_A": [3.995, 3.995, 3.995], "energy_J_m2": 0.319, "excess_volume_A3_per_A2": 0.2, "repeat's_area_A2": 89.8, "the_boundary's_plane_is": "no mirror or glide plane", "disturbed_atoms_per_nm2": 28.9, "net_bonds_missing_per_nm2": 5.6, "shortest_distances_A": {"bicrystal": {"Al–Al": 2.65}, "bulk": {"Al–Al": 2.82}}}, "its_electrons": {"method": "r²SCAN", "percent_reflected_at_0.15_eV_below_the_Fermi_level_at_it_and_0.15_eV_above": [28, 29, 29]}, "structure": {"repeat_in_the_plane_A": [[8.82, 5.0922, 0.0], [-8.82, 5.0922, 0.0]], "lower_crystal": {"fills_the_heights_below_A": 5.85, "vectors_A": [[0.6785, -2.742, 0.0], [2.7138, -0.7834, 0.0], [1.1308, -1.1751, 2.3063]], "atoms_A": [["Al", -5.315, 4.505, 7.003]]}, "atoms_between_A": [["Al", -5.316, 4.505, 7.016], ["Al", -2.601, 3.723, 7.016], ["Al", 0.112, 2.938, 7.015], ["Al", 2.825, 2.156, 7.015], ["Al", -3.281, 6.464, 7.015], ["Al", -0.567, 5.681, 7.015], ["Al", 2.147, 4.898, 7.016], ["Al", 4.862, 4.114, 7.015], ["Al", -1.244, 8.422, 7.016], ["Al", 1.468, 7.64, 7.015], ["Al", 4.182, 6.855, 7.015], ["Al", 6.896, 6.073, 7.016], ["Al", -8.029, 5.289, 7.015], ["Al", 5.314, 5.683, 9.33], ["Al", 1.24, 1.764, 9.331], ["Al", -2.15, 5.288, 9.332], ["Al", -6.898, 4.114, 9.333], ["Al", -0.116, 7.251, 9.333], ["Al", -4.865, 6.075, 9.332], ["Al", 2.597, 6.465, 9.334], ["Al", 3.278, 3.724, 9.334], ["Al", -4.188, 3.331, 9.334], ["Al", -2.829, 8.031, 9.333], ["Al", 0.563, 4.508, 9.335], ["Al", 8.028, 4.898, 9.335], ["Al", -1.472, 2.55, 9.335], ["Al", 4.408, 2.55, 11.625], ["Al", -3.735, 4.901, 11.63], ["Al", 6.44, 4.506, 11.63], ["Al", 1.693, 3.327, 11.632], ["Al", 3.047, 8.025, 11.633], ["Al", 0.345, 8.817, 11.634], ["Al", -0.343, 1.376, 11.634], ["Al", 3.735, 5.296, 11.636], ["Al", -3.057, 2.158, 11.637], ["Al", -1.016, 4.117, 11.638], ["Al", 1.006, 6.082, 11.638], ["Al", -6.451, 5.684, 11.638], ["Al", -1.698, 6.851, 11.641], ["Al", 2.132, 4.915, 13.861], ["Al", -1.214, 8.407, 13.886], ["Al", -5.33, 4.468, 13.897], ["Al", -2.572, 3.763, 13.92], ["Al", 6.85, 6.068, 13.932], ["Al", -8.041, 5.33, 13.95], ["Al", -3.324, 6.48, 13.951], ["Al", 2.848, 2.167, 13.955], ["Al", 4.874, 4.11, 13.965], ["Al", 0.122, 2.902, 13.973], ["Al", 4.195, 6.859, 13.98], ["Al", -0.581, 5.667, 13.997], ["Al", 1.464, 7.658, 14.013], ["Al", 4.366, 2.754, 16.35], ["Al", 5.065, 5.524, 16.351], ["Al", 1.618, 1.973, 16.368], ["Al", 3.004, 7.475, 16.386], ["Al", 0.295, 6.702, 16.393], ["Al", -2.384, 5.868, 16.395], ["Al", -0.391, 3.972, 16.4], ["Al", 0.989, 9.388, 16.414], ["Al", -1.018, 1.211, 16.416], ["Al", -3.126, 3.127, 16.442], ["Al", -5.116, 5.162, 16.45], ["Al", -1.775, 8.654, 16.465], ["Al", 2.35, 4.713, 16.491], ["Al", -2.876, 7.465, 18.712], ["Al", 3.926, 4.33, 18.714], ["Al", -1.51, 2.768, 18.713], ["Al", -5.584, 6.693, 18.715], ["Al", -6.262, 3.942, 18.717], ["Al", 0.527, 0.81, 18.72], ["Al", 1.881, 6.3, 18.719], ["Al", 6.628, 5.125, 18.72], ["Al", 1.196, 3.547, 18.72], ["Al", 4.59, 7.071, 18.723], ["Al", -0.155, 8.25, 18.722], ["Al", -3.545, 4.726, 18.723], ["Al", -0.833, 5.511, 18.726], ["Al", -6.713, 5.512, 21.018], ["Al", 0.748, 5.119, 21.019], ["Al", -1.289, 7.077, 21.019], ["Al", 8.212, 4.728, 21.019], ["Al", 2.785, 3.162, 21.019], ["Al", 3.463, 5.9, 21.019], ["Al", -2.645, 1.595, 21.02], ["Al", -4.679, 3.55, 21.02], ["Al", -4.003, 6.295, 21.02], ["Al", 5.5, 3.943, 21.02], ["Al", 0.07, 2.375, 21.021], ["Al", -1.963, 4.336, 21.021], ["Al", 1.427, 7.862, 21.023], ["Al", 2.331, 4.727, 23.325], ["Al", -2.419, 5.903, 23.326], ["Al", 0.975, 9.429, 23.325], ["Al", -0.382, 3.945, 23.326], ["Al", -1.74, 8.646, 23.325], ["Al", -5.131, 5.121, 23.325], ["Al", 5.046, 5.511, 23.326], ["Al", -3.097, 3.162, 23.326], ["Al", 1.652, 1.986, 23.325], ["Al", 3.009, 7.469, 23.326], ["Al", 0.295, 6.688, 23.325], ["Al", 4.366, 2.77, 23.326], ["Al", -1.061, 1.203, 23.326], ["Al", 3.912, 4.338, 25.641], ["Al", 6.628, 5.119, 25.641], ["Al", 0.52, 0.812, 25.64], ["Al", -5.585, 6.687, 25.64], ["Al", -2.871, 7.472, 25.641], ["Al", -0.158, 8.256, 25.641], ["Al", -6.263, 3.946, 25.641], ["Al", -3.55, 4.729, 25.641], ["Al", -0.836, 5.512, 25.64], ["Al", 1.878, 6.295, 25.641], ["Al", 4.593, 7.08, 25.64], ["Al", -1.515, 2.771, 25.64], ["Al", 1.201, 3.555, 25.641]], "upper_crystal": {"fills_the_heights_above_A": 26.806, "vectors_A": [[2.0354, -1.9585, 0.0], [2.7138, 0.7834, 0.0], [1.5831, -0.3917, 2.3063]], "atoms_A": [["Al", 2.329, 4.73, 23.347]]}}, "run_times": ["r²SCAN relaxation between two leads, in our DFT code (195 atoms): 9 s on one H100.", "r²SCAN transmission in our DFT code (299 atoms): 161 s on one H100.", "PBEsol transmission in our DFT code (299 atoms): 169 s on one H100.", "LAK transmission in our DFT code (299 atoms): 337 s on one H100."]}